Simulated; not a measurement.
{"formula": "Cu3O2F2", "space_group": "P2_1/c", "property": "lattice thermal conductivity", "of": {"temperature_K": 300}, "method": {"name": "the phonons' Boltzmann equation with three-phonon, four-phonon and isotope scattering but none by spins, and wave-like tunnelling between branches, on forces from r²SCAN", "program": "The DFT code, phono3py 4.13 and FourPhonon 1.3, with our own scripts for the force constants", "known_error": "In our test of r²SCAN near 300 K on 44 crystals that are bonded in three dimensions, it lay typically 13% above single crystals' measured values and 50% above polycrystals', and one in ten was off by a factor of 2. None of those was a metal or a magnet, or held hydrogen."}, "notes": ["The crystal is taken as perfectly ordered, and any mixing of its elements on one kind of site, as in a solid solution, would usually lower the conductivity, and greatly if their masses differ widely.", "The conductivity is a mean over directions, for the perfect lattice as it is at 0 K, whether or not that survives to this temperature.", "The force constants were fitted to the forces in 50 randomly displaced supercells, with Born charges found by perturbation theory with PBEsol+U, on the crystal as relaxed in that, with a U of 7 eV on Cu.", "The forces are those of the antiferromagnetic state that was calculated, at 0 K. Heat that the spins carry is left out, and so is their scattering of phonons. That scattering would lower the lattice's part, above all where the spins are disordered. In our test at 300 K, MnF₂, MnO and MnTe, and NiO and Fe₂O₃ with a U, came out at 0.7 to 1.4 times their measured conductivities, but Cr₂O₃ at 3.4 times.", "The strongest bonds set the cubic forces' share, which says little of a loosely held atom.", "The carriers' medians are weighted by the heat that each mode carries, and that of the free path needn't be the product of the other two. These medians follow whichever modes still carry the heat, so more scattering can raise them.", "Branches are counted from the lowest at each wavevector.", "The phonons' mesh has 567 wavevectors, and a listed mode's share of the heat is that of all its equivalent wavevectors together. The modes nearest Γ also stand for the longer waves that the mesh misses, so their shares, and those of the lowest frequencies, depend on the mesh.", "Tunnelling between branches is in the conductivity, and is left out of the shares of the heat and of the medians.", "An element's sites are numbered in the order in which the structure lists them.", "The heat capacity and the diffusivity too are the vibrations' alone.", "Wavevectors q are in the reciprocal axes of the conventional cell.", "The remaining notes are on the crystal's structure and ground state.", "r²SCAN can choose the wrong magnetic order, or give one to a crystal that really has none."], "caution": "The crystal's structure or ground state is in some doubt; see the notes after the results.", "values": {"conductivity_W_per_m_K": 3.9, "conductivity_by_axis_W_per_m_K": {"a": 4.6, "b": 3.7, "c": 3.3}, "principal_conductivities_W_per_m_K": [3.2, 3.7, 4.7], "isotopically_pure_conductivity_W_per_m_K": 3.9, "conductivity_in_100_nm_grains_W_per_m_K": 2.8, "conductivity_by_axis_within_one_100_nm_grain_W_per_m_K": {"a": 3.4, "b": 2.7, "c": 2.4}, "frequency_below_which_heat_is_carried_in_100_nm_grains_cm-1": {"50%": 61, "90%": 183}, "percent_of_heat_by_the_lowest_three_branches_in_100_nm_grains": 71, "lattice_thermal_diffusivity_mm2_per_s": 1.3, "isochoric_heat_capacity_MJ_per_m3_K": 3.0, "heat_carriers": {"median_free_path_nm": 28, "median_speed_km_per_s": 2.4, "median_lifetime_ps": 9.2, "percent_of_heat_capacity_that_carries_half_the_heat": 0.82}, "frequency_below_which_heat_is_carried_cm-1": {"50%": 49, "90%": 145}, "percent_of_heat_by_frequency_cm-1": {"0 to 25": 15, "25 to 50": 35, "50 to 75": 21, "75 to 100": 10, "100 to 125": 6, "125 to 150": 3, "150 to 175": 2, "175 to 200": 2, "200 to 225": 2, "over 225": 5}, "percent_of_heat_by_branch": {"1": 31, "2": 32, "3": 16, "4": 3, "5": 2, "6": 2, "7 to 42": 14}, "modes_that_carry_the_most_heat": [{"branch": 2, "at": "q = (1/9, 0, −1/9)", "equivalent_wavevectors": 2, "frequency_cm-1": 22, "speed_km_per_s": 2.9, "lifetime_ps": 76, "percent_of_heat": 2.9}, {"branch": 2, "at": "q = (1/9, 1/7, −1/9)", "equivalent_wavevectors": 4, "frequency_cm-1": 29, "speed_km_per_s": 2.7, "lifetime_ps": 44, "percent_of_heat": 2.6}, {"branch": 1, "at": "q = (1/9, 0, 0)", "equivalent_wavevectors": 2, "frequency_cm-1": 16, "speed_km_per_s": 2.1, "lifetime_ps": 130, "percent_of_heat": 2.5}, {"branch": 1, "at": "q = (0, 1/7, 0)", "equivalent_wavevectors": 2, "frequency_cm-1": 18, "speed_km_per_s": 2.4, "lifetime_ps": 79, "percent_of_heat": 2.3}, {"branch": 2, "at": "q = (0, 1/7, 1/9)", "equivalent_wavevectors": 4, "frequency_cm-1": 28, "speed_km_per_s": 2.5, "lifetime_ps": 43, "percent_of_heat": 2.2}, {"branch": 3, "at": "q = (1/9, 0, −1/9)", "equivalent_wavevectors": 2, "frequency_cm-1": 40, "speed_km_per_s": 4.8, "lifetime_ps": 20, "percent_of_heat": 2.2}, {"branch": 1, "at": "q = (1/9, 1/7, −1/9)", "equivalent_wavevectors": 4, "frequency_cm-1": 27, "speed_km_per_s": 2.4, "lifetime_ps": 42, "percent_of_heat": 2.1}, {"branch": 3, "at": "q = (0, 1/7, 0)", "equivalent_wavevectors": 2, "frequency_cm-1": 37, "speed_km_per_s": 4.5, "lifetime_ps": 19, "percent_of_heat": 2.0}], "heat_capacity_weighted_anharmonic_linewidth_percent_of_frequency": 3.5, "cubic_forces_at_classical_thermal_displacements_percent_of_harmonic": 19, "four_phonon_percent_of_heat_carrying_phonons_scattering": 14, "tunnelling_percent_of_conductivity": 9}, "structure": {"cell": {"a": 5.567, "b": 6.03, "c": 5.291, "beta": 116.07}, "sites": [["Cu", "2a", 0, 0, 0], ["Cu", "4e", 0.4653, 0.1182, 0.7529], ["O", "4e", 0.3202, 0.1274, 0.0269], ["F", "4e", 0.2277, 0.6192, 0.8754]], "relaxed_in": "r²SCAN", "starting_structure": "a calculated one from the Materials Project"}, "ground_state": {"method": "r²SCAN", "program": "dft", "energy_above_hull_meV_per_atom": 43, "magnetic_order": "antiferromagnetic"}, "notes_on_the_results": {"notes": ["The direction of the lowest principal value lies 11° from the normal to a and b.", "The conductivity would be 17% higher without four-phonon scattering, and unchanged in the relaxation-time approximation.", "Our own correction for the longest sound waves, which phono3py's mesh samples poorly, gives 13% of the conductivity.", "The grains' walls are taken to scatter every phonon. The conductivity in grains includes 0.35 W/(m K) of tunnelling, which was calculated again with the walls' scattering added to the modes' widths. The values by axis within one grain include tunnelling.", "Tunnelling isn't calculated again for the mean values without four-phonon scattering and with one isotope of each element, but is held at 0.35 W/(m K).", "By the fitted force constants, the lowest optical mode at Γ is 88 cm⁻¹, with 93% of its kinetic energy on Cu (50% on Cu2 and 42% on Cu1); and the lowest mode of the waves that double the cell, at q = (1/2, 0, 0), is 51 cm⁻¹, moving the atoms mostly along b, with 73% of its kinetic energy on Cu (73% on Cu2), 14% on F and 13% on O. A mode can be low because its atoms are heavy, so these shares needn't show which atom is held most loosely.", "A separate calculation of its harmonic spectrum, by frozen waves, found no imaginary mode at its own wavevectors.", "The remaining notes are on the crystal's structure and ground state.", "Without a U, the gap in r²SCAN of a compound with moments on an open d shell can be several times too narrow."]}, "run_times": {"this_property": ["Drawing of randomly displaced supercells: 2 s on 4 vCPUs (AMD EPYC).", "r²SCAN single point, 54 runs (spin-polarised): from 29 s (84 atoms, 2×2×2 k-mesh) to 3.0 min (140 atoms, 12 k-points) on 16 vCPUs (AMD EPYC), summing to 62 min.", "PBEsol+U single point, 2 runs (28 atoms, 36 k-points, spin-polarised): 19 to 21 s each on 4 vCPUs (AMD EPYC).", "PBEsol+U single point (28 atoms, 120 k-points, spin-polarised): 14 s on 16 vCPUs (AMD EPYC).", "PBEsol+U search for the lowest filling of the orbitals (28 atoms, 8 k-points, spin-polarised, light settings): 25 s on 4 vCPUs (AMD EPYC).", "PBEsol+U relaxation (28 atoms, 36 k-points, spin-polarised, 7 steps): 24 s on 16 vCPUs (AMD EPYC).", "PBEsol+U single point with band energies, 3 runs (28 atoms, 120 k-points, spin-polarised): from 27 s (bands at 39 k-points) to 35 s (bands at 73 k-points) on 16 vCPUs (AMD EPYC), summing to 96 s.", "PBEsol+U DFPT permittivity and Born charges with their ground state (28 atoms, 48 k-points, further k-points of its own for the field's response, spin-polarised): 63 s on 16 vCPUs (AMD EPYC).", "phono3py and FourPhonon, phonon Boltzmann transport with three-phonon scattering and randomly sampled four-phonon processes, after a fit of force constants to given forces (14 atoms, 567 three-phonon q-points): 7.1 min on 16 vCPUs (AMD EPYC).", "Together these used 19 vCPU-hours."]}}